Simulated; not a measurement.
{"property": "adsorption energy", "adsorbate": "BCl3", "adsorbate_name": "boron trichloride", "adsorbate_formula": "BCl3", "surface": "bare bixbyite In₂O₃(111)", "series": ["Adsorption of chlorinating gases on bare bixbyite In₂O₃(111), changing the gas", "Adsorption of the compounds MCl3 on bare bixbyite In₂O₃(111), changing the central atom M", "Adsorption of BCl3 on bare oxides, changing the oxide", "Adsorption of BCl3 on bixbyite In₂O₃(111), changing how the surface is ended"], "definition": "The energy of the slab with one adsorbate, less those of the relaxed clean slab and the free adsorbate, so that a negative one means binding. It has no zero-point, thermal or spin–orbit term.", "method": "Plane-wave PAW DFT, with a dipole correction and Gaussian smearing of 0.01 eV, extrapolated to none. r²SCAN+rVV10 relaxed the slabs at a cutoff of 570 eV with the Γ point. rev-vdW-DF2, RPBE-D3, HSE06-D3 and ωB97M-V are self-consistent single points on those structures, at 510 eV (570 for ωB97M-V). D3 is the dftd3 library's, with zero damping for RPBE and Becke–Johnson damping for HSE06. The free adsorbate is in a box, at Γ. The DFT code's cutoffs are the middle of a smooth edge, and its single points have its search for lower electronic states. The slab's runs have no spin, and that with the adsorbate was tested for a magnetic state.", "slab": "The slab was cut from the bulk crystal, with 3 trilayers, of which the lowest is held. Its back is bare and relaxed. Its cell has 72 O and 48 In, and one adsorbate on one side, which is 0.56 per nm².", "search": "The learned potential PET-MAD with D3 and another learned potential proposed poses from 208 starts and 48 further moves. DFT took a few steps in 12 trials, and went on to relax 4. The search was for the whole molecule, and didn't look for its reactions, whose products may lie much lower. Starts were put in contact, so a barrier may lie between the gas and a structure here.", "known_errors": "Against 25 measured energies of small molecules on bare MgO, TiO₂ and ZnO, r²SCAN+rVV10 passed our check. It missed them by 0.12 eV on average (20% of their mean), always binding too strongly, and changes between like cases by 0.08 eV (23%). The other methods' errors in the energies were 9% in rev-vdW-DF2, 17% in RPBE-D3, 24% in HSE06-D3 and 19% in ωB97M-V. None of those adsorbates had B or Cl, so this case counts as unchecked. In 76 adsorptions of molecules on silicon and, less often, its oxide and nitride, mostly weak ones, the mean differences from our values corrected to CCSD(T) were 8% (0.05 eV) for r²SCAN+rVV10, 10% for rev-vdW-DF2, 12% for ωB97M-V, 15% for RPBE-D3 and 17% for HSE06-D3. In 70 random cases, two searches that were at least as thorough as this one differed by over 0.05 eV in five (by up to 1.2 eV, or about 50%), and in a sixth only one of them found a minimum with the molecule whole. So a lower structure is missed in a few per cent or more. In 25 cases, 1.3 to 2 times the area moved the energy by 0.02 eV on average (1%), and 0.19 at most. In 27 cases on nine crystalline faces, a slab half as thick again moved it by 0.01 eV on average (1%) and 0.08 at most, but on rutile TiO₂(110) the thickness moved it by up to 0.3 eV (12%).", "adsorption_energy_eV": {"r²SCAN+rVV10": -2.58, "rev-vdW-DF2": -2.16, "RPBE-D3": -1.91, "HSE06-D3": -2.72, "ωB97M-V": -2.67}, "agreement": "The 5 functionals agree on the sign. They span 0.81 eV, or 31% of r²SCAN+rVV10's value.", "lower_product_from_another_start": {"about": "So in r²SCAN+rVV10 the whole adsorbate is at best metastable. The barrier to this wasn't calculated and may be high, and other products may lie lower.", "binding": "It is split into BCl2 (bonded to the surface's O) and Cl (bonded to the surface's In). Within the adsorbate 1 B–Cl bond opened.", "energy_from_the_same_zero_eV": {"r²SCAN+rVV10": -3.38, "rev-vdW-DF2": -2.92, "RPBE-D3": -2.76, "HSE06-D3": -3.47, "ωB97M-V": -3.54}}, "log10_of_the_desorption_rate_per_s": {"about": "Only an estimate, which takes the binding energy for the barrier. Its prefactor of 1e16 per second is assumed, and could be off by two or three powers of ten. Each 0.1 eV of error in the energy is about another, and r²SCAN+rVV10 mostly binds too strongly, so the true rate is probably higher, and may lie outside the range. A reaction may come first.", "150 °C": {"r²SCAN+rVV10": -15, "range_over_the_functionals": [-16, -7]}, "300 °C": {"r²SCAN+rVV10": -7, "range_over_the_functionals": [-8, -1]}}, "in_r²SCAN+rVV10": {"geometry": {"about": "A bond here is a distance within 0.4 Å of the sum of two covalent radii, or 0.3 Å with H.", "binding": "Its B is bonded to 1 O of the surface; 2 of its Cl are each bonded to 1 In of the surface.", "bonds_to_the_surface": {"adsorbate B (which had bonds to 3 Cl) to surface O (which had bonds to 3 In)": {"ang": [1.41], "bond_index_ICOBI": [0.97]}, "adsorbate Cl (which had bonds to 1 B) to surface In (which had bonds to 5 O)": {"ang": [2.58, 2.65], "bond_index_ICOBI": [0.41, 0.35]}}, "height_of_its_lowest_B_over_the_outermost_O_ang": 1.06, "its_most_changed_bonds_free_and_adsorbed_ang": {"B–Cl": [[1.739, 2.007], [1.739, 1.953], [1.739, 1.785]]}, "angles_free_and_adsorbed_deg": {"at its bonded B": [[120.0, 120.0, 120.0], [104.0, 108.7, 110.9]]}, "largest_move_in_the_slab_but_for_H_ang": {"O": 0.2}, "shortest_distance_to_its_periodic_images_ang": 11.28}, "parts_of_the_energy_eV": {"straining_the_slab": 0.68, "straining_the_adsorbate": 2.3, "joining_the_two_in_those_shapes": -5.56}, "rVV10's_term_within_the_whole_eV": -0.4, "bader_charges_e": {"net_on_the_adsorbate's_atoms": 0.12, "at_its_closest_bonds_before_and_after": {"adsorbate B (which had bonds to 3 Cl)": [2.12, 2.15], "surface O (which had bonds to 3 In)": [-1.23, -1.49], "adsorbate Cl (which had bonds to 1 B)": [-0.71, -0.64], "surface In (which had bonds to 5 O)": [1.89, 1.92]}}, "dipole_of_the_free_adsorbate_debye": 0.0, "shift_of_the_vacuum_level_on_adsorption_eV": 0.37, "vibrations": {"about": "Harmonic and unscaled. The slab is fixed but for atoms bonded to the adsorbate (unless 6.5 or more times as heavy as their partner), so some modes are partly the slab's. The zero-point change is with all of it fixed. The adsorbed list has only modes with over 12% of their kinetic energy on the adsorbate. Modes against the surface are rough, and those under 100 cm⁻¹ aren't listed.", "free_per_cm": [956, 953, 471, 455, 254, 254], "adsorbed_per_cm": [1050, 757, 577, 504, 460, 376, 286, 246, 228, 218, 195, 187, 181, 165, 148, 138, 121], "change_of_zero_point_energy_on_adsorption_eV": 0.03}, "other_relaxed_structures": [{"binding": "Its B is bonded to 1 O of the surface; 3 of its Cl are each bonded to 1 In of the surface. Within the slab 1 In–O bond opened.", "closest_bonds": ["adsorbate B (which had bonds to 3 Cl) to surface O (which had bonds to 4 In), 1.41 Å", "adsorbate Cl (which had bonds to 1 B) to surface In (which had bonds to 5 O), 2.64 Å"], "energy_from_the_same_zero_eV": -2.42}], "structure": {"about": "In Å, from the slab's nearest atom, with z along the outward normal.", "cell_ang": [[14.324, 0.0, 0.0], [-7.162, 12.405, 0.0], [0.0, 0.0, 29.0]], "adsorbate": ["B 0.18 -0.25 1.38", "Cl -0.92 0.54 2.54", "Cl 0.04 -2.24 1.60", "Cl 2.05 0.14 1.81"], "nearest_atoms_of_the_slab": ["O 0.00 0.00 0.00", "In 0.11 -2.11 -0.98", "In 1.91 0.82 -0.74", "In -2.04 0.58 -0.80", "O 2.17 -1.40 -1.11", "O -0.06 -4.18 -1.19", "O -1.62 2.54 -0.12", "O 1.71 2.90 -0.21", "O -3.61 -0.33 0.32", "O -1.90 -1.55 -1.47", "O 3.83 1.45 -1.33"]}}, "orbital_levels_from_the_vacuum_eV": {"about": "A thin slab's edges differ from a thick crystal's, and may be those of either face. An empty level within 1.2 eV of the vacuum is left out.", "r²SCAN+rVV10": {"clean_slab_over_the_whole_zone": {"highest_filled": -6.5, "lowest_empty": -5.09}, "free_adsorbate": {"highest_filled": -8.0, "lowest_empty": -2.4}, "with_the_adsorbate_on_the_mesh": {"highest_filled": -6.88, "lowest_empty": -5.41, "shares_of_those_on_the_adsorbate": [0.0, 0.01]}}, "HSE06": {"clean_slab_over_the_whole_zone": {"highest_filled": -7.18, "lowest_empty": -4.79}, "free_adsorbate": {"highest_filled": -8.71, "lowest_empty": -2.19}, "with_the_adsorbate_on_the_mesh": {"highest_filled": -7.59, "lowest_empty": -5.14, "shares_of_those_on_the_adsorbate": [0.0, 0.01]}}}, "runs_below": "They are those on the slab with its adsorbate, and any that ran out of memory. The references' had like inputs, and are left out with their warnings. The first steps were stopped after six on purpose, which the DFT code can call a failure.", "run_times": ["relaxations with a learned potential, and not DFT (124 atoms): 21 s on one shared H100.", "search for poses with the learned potential PET-MAD-S 1.6.0 and D3 (124 atoms): 1,469 s on 16 vCPUs (AMD EPYC).", "r²SCAN+rVV10 first steps from several poses in the DFT code, 4 runs (124 atoms): 288 to 670 s each on 8 vCPUs (AMD EPYC).", "r²SCAN+rVV10 relaxation (124 atoms): 194 s on 8 vCPUs (AMD EPYC).", "r²SCAN+rVV10 forces at displaced structures, for vibrations, in the DFT code (124 atoms): 2,218 s on 8 vCPUs (AMD EPYC).", "r²SCAN+rVV10 single point, 3 runs (124 atoms): 124 to 223 s each on 16 vCPUs (AMD EPYC).", "rev-vdW-DF2 and RPBE single points, 2 runs (124 atoms): 81 to 94 s each on 8 vCPUs (AMD EPYC).", "HSE06 single point, 2 runs (124 atoms): 16 to 20 s each on one H200.", "ωB97M-V single point, 2 runs (124 atoms): 23 to 30 s each on one H200."]}